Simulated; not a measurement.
{"formula": "AuZn15", "space_group": "P-6m2", "property": "electric field gradients and quadrupole couplings", "method": {"name": "r²SCAN", "program": "dft", "known_error": "These runs use's own PAW data, which differ from the ground state's."}, "notes": ["The gradients are for atoms at rest. Vzz is the tensor's principal value of largest size. A coupling is the size of eQVzz/h, for the isotope's tabulated quadrupole moment Q (Stone, IAEA, INDC(NDS)-0833, 2021). A site's number counts its element's sites in the structure's order.", "Spin–orbit coupling is left out, which can move the gradients at and beside Au. In our tests it moved some heavy elements' by next to nothing, and Bi's in Bi₂Se₃ by over half."], "caution": "Some of these results are doubtful; see the notes after them.", "values": {"sites": {"Au": {"Vzz_1e21_V_per_m2": 3.25, "asymmetry": 0.0, "Vzz_axis": "along c", "isotope": "197Au", "quadrupole_coupling_size_MHz": 43.0, "highest_NQR_line_MHz": 21.5}, "Zn1": {"Vzz_1e21_V_per_m2": null}, "Zn2": {"Vzz_1e21_V_per_m2": 0.85, "asymmetry": 0.0, "isotope": "67Zn", "quadrupole_coupling_size_MHz": 2.52, "highest_NQR_line_MHz": 0.756}, "Zn3": {"Vzz_1e21_V_per_m2": 2.09, "asymmetry": 0.88, "isotope": "67Zn", "quadrupole_coupling_size_MHz": 6.17, "highest_NQR_line_MHz": 1.66}, "Zn4": {"Vzz_1e21_V_per_m2": null}, "Zn5": {"Vzz_1e21_V_per_m2": 0.59, "asymmetry": 0.17, "isotope": "67Zn", "quadrupole_coupling_size_MHz": 1.74, "highest_NQR_line_MHz": 0.518}}}, "structure": {"cell": {"a": 5.431, "c": 8.941}, "sites": [["Au", "1a", 0, 0, 0], ["Zn", "1b", 0, 0, 0.5], ["Zn", "2h", "1/3", "2/3", 0.2539], ["Zn", "3j", 0.4982, 0.5018, 0], ["Zn", "3k", 0.4998, 0.5002, 0.5], ["Zn", "6n", 0.8315, 0.1685, 0.2529]], "relaxed_in": "r²SCAN", "starting_structure": "a calculated one from the Alexandria database"}, "ground_state": {"method": "r²SCAN", "program": "dft", "energy_above_hull_meV_per_atom": 8, "magnetic_order": "none"}, "notes_on_the_results": {"notes": ["In 10²¹ V/m², Vzz comes out as −0.34 (asymmetry 0.00) at Zn1 and −0.55 (asymmetry 0.78) at Zn4. That isn't given as a value, since it changes much with the k-points.", "At Au, a coarser mesh of k-points changes the gradient by 24%.", "By Löwdin's projections in the DFT code, Au's d orbitals hold 9.76 electrons, and dxy + dx²−y² − (dxz + dyz)/2 − dz² is 0.00, with z along the axis of Vzz. These counts move charge from anions to cations, so they compare only between sites with like neighbours, and to about 0.03 electron. A positive imbalance makes Vzz more positive, but uneven p orbitals, which aren't counted, often outweigh it.", "The gradient at Au is less sure than the known error says. Those of linear gold(I) were 11 to 38% too small, and those of square-planar gold(III) up to 1.9 mm/s off, most of all where the measured one is near zero.", "At Zn2, Zn3 and Zn5, a coarser mesh of k-points may change the gradient by up to a quarter, or by 0.04 × 10²¹ V/m² where it is small.", "Where the asymmetry is near 1, Vzz's sign and axis say little."]}, "run_times": {"this_property": ["r²SCAN single point with electric field gradients (16 atoms, 1,008 k-points): 98 s on 4 vCPUs (Intel Xeon).", "r²SCAN single point with electric field gradients on a coarser k-mesh as a check (16 atoms, 486 k-points): 44 s on 4 vCPUs (Intel Xeon).", "r²SCAN single point (16 atoms, 1,152 k-points): 31 s on 16 vCPUs (AMD EPYC).", "Together these used 18 vCPU-minutes."]}}